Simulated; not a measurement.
{"formula": "TiNb3N4", "space_group": "Pm-3m", "property": "pair of antisites", "of": {"defect": "Nb and Ti on each other's sites", "charge": 0}, "method": {"name": "r²SCAN supercell, relaxed in a fixed cell", "program": "dft", "known_error": "It wasn't checked against measurement; in seven tests a larger cell changed it by up to 0.34 eV, and may change it by more where the two atoms aren't neighbours or leave their sites."}, "values": {"energy_to_exchange_two_nearby_atoms_eV": null}, "structure": {"cell": {"a": 4.373}, "sites": [["Ti", "1a", 0, 0, 0], ["Nb", "3c", 0, 0.5, 0.5], ["N", "1b", 0.5, 0.5, 0.5], ["N", "3d", 0.5, 0, 0]], "relaxed_in": "r²SCAN", "starting_structure": "an ordered model of a disordered alloy, made by putting other elements into a structure from the Materials Project or the Crystallography Open Database and relaxing it with the learned potential PET-OMat"}, "ground_state": {"method": "r²SCAN", "program": "dft", "energy_above_hull_meV_per_atom": 178, "magnetic_order": "none"}, "notes_on_the_results": {"notes": ["Its energy isn't settled. The crystal itself has a lower form, into which the defect lets it relax. With both atoms back on their own sites, the supercell of 72 atoms relaxes to 25 meV per atom under the crystal, or 1.81 eV in all. There N has moved furthest, by 0.26 Å, and to within 0.1 Å the space group is P1. In a supercell of 72 atoms that repeats every 9.8 Å, the calculation gave −0.22 eV for the exchange of Nb–Ti (3.09 Å). The swap is set against the supercell relaxed without it, which lies 1.81 eV under the undistorted crystal. A lone swap's energy in this crystal may be very different, so nothing here counts as a value. A learned potential (PET-OMat) finds the crystal itself ready to distort, as DFT does, so DFT started from the undistorted crystal. Other minima weren't looked for, and one may be lower."]}, "run_times": {"this_property": ["The learned potential PET-OMat, relaxations of a supercell with an antisite pair (72 atoms, 1 defect position): 28 s on 16 vCPUs (AMD EPYC).", "r²SCAN relaxation in a fixed cell, 2 runs (72 atoms, 3×3×3 k-mesh): 1.7 min (7 steps) and 1.9 min (9 steps) on 16 vCPUs (AMD EPYC).", "r²SCAN single point, 5 runs: from 50 s (8 atoms, 1,944 k-points) to 6.1 min (72 atoms, 6×6×6 k-mesh) on 16 vCPUs, summing to 17 min.", "r²SCAN single point (8 atoms, 243 k-points): 19 s on 4 vCPUs (Intel Xeon 6975P-C).", "Together these used 5.6 vCPU-hours.", "Its runs, timed or not, include those on the perfect crystal."]}}